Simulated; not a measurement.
{"formula": "NaGe3P3", "space_group": "Pmc2_1", "property": "piezoelectric response", "method": {"name": "r²SCAN, from the Berry phases and stresses of strained cells, the Born charges and the vibrations at Γ, at 0 K", "program": "dft", "known_error": "In our tests of r²SCAN on three crystals like wurtzite, d₃₃ was 2 to 20% from the measured one, and a soft crystal's coefficients, or those whose electrons' and atoms' parts largely cancel, can be much further off."}, "notes": ["The coefficients are the independent ones of one domain, in Voigt's notation, with x along a and y in the plane of a and b. e is for a held strain, and d for a free crystal. Both change sign in the inverted crystal.", "The remaining notes are on the crystal's structure and ground state.", "The gap in r²SCAN is typically 20 to 30% too narrow, by our tests."], "values": {"largest_longitudinal_e_C_per_m2": 0.35, "largest_longitudinal_d_pC_per_N": 9.7, "largest_shear_d_pC_per_N": 14.3, "size_of_hydrostatic_d_pC_per_N": 1.3, "largest_longitudinal_g_mV_m_per_N": 95.9, "largest_thickness_coupling_k2_percent": 2.3, "largest_shear_thickness_coupling_k2_percent": 2.6, "largest_clamped_film_e31f_C_per_m2": 0.3, "largest_harvesting_figure_GPa": 0.93, "e_C_per_m2": {"e15": -0.13, "e24": -0.11, "e31": -0.18, "e32": -0.11, "e33": 0.35}, "d_pC_per_N": {"d15": -4.0, "d24": -9.5, "d31": -2.3, "d32": -6.1, "d33": 9.7}, "elastic_constants_GPa": {"C11": 133, "C12": 9.4, "C13": 18.3, "C22": 44.0, "C23": 18.8, "C33": 51.8, "C44": 11.1, "C55": 32.5, "C66": 13.2}}, "structure": {"cell": {"a": 3.63, "b": 8.412, "c": 10.444}, "sites": [["Na", "2a", 0, 0.1345, 0], ["Ge", "2a", 0, 0.2053, 0.2854], ["Ge", "2a", 0, 0.502, 0.8508], ["Ge", "2b", 0.5, 0.317, 0.5853], ["P", "2a", 0, 0.2725, 0.7209], ["P", "2b", 0.5, 0.129, 0.4226], ["P", "2b", 0.5, 0.434, 0.9875]], "relaxed_in": "r²SCAN", "starting_structure": "a measured one from the Crystallography Open Database"}, "ground_state": {"method": "r²SCAN", "program": "dft", "energy_above_hull_meV_per_atom": 0, "magnetic_order": "none"}, "notes_on_the_results": {"notes": ["The longitudinal e is largest in size along c, at +0.35 C/m². Of that, −0.03 comes from the electrons with the atoms held, and +0.38 from the atoms' shifts, to which the vibration at 92 cm⁻¹ (62% Ge and 28% P, by kinetic energy) gives +0.20.", "A plate's most nearly longitudinal thickness vibration has a coupling k² of up to 2.3%, with the plate's normal along c. Along it, the static permittivity with the cell held is 11.0, and the stiffness against stretching is 52 GPa. A shear thickness vibration's k² is up to 2.6%, with the normal along (x, y, z) = (0.00, 0.56, 0.83). Its motion is along (x, y, z) = (0.00, 0.88, −0.47), with an e of 0.18 C/m² in size and a stiffness at zero field of 13.8 GPa. The static permittivity along that normal is 10.4.", "In a film that its substrate holds in the plane, the transverse coefficient e₃₁,f, which is the charge on its faces for a stretch in the plane, is up to 0.30 C/m² in size, with the film's normal along c. With that normal, e₃₁,f is −0.30 C/m² for a stretch along (x, y, z) = (1.00, 0.00, 0.00), against −0.23 for one across that. Of the −0.30, −0.37 comes from the electrons with the atoms held, and +0.07 from the atoms' shifts, to which the vibration at 384 cm⁻¹ (69% P and 31% Ge, by kinetic energy) gives +0.10. The harvesting figure e₃₁,f²/ε is up to 0.93 GPa, with the normal along c, where the film's relative permittivity is 11.2.", "In size, the largest longitudinal d is 9.7 pC/N, along c. The largest voltage coefficient g of a plate with electrodes on its faces, which is d over the free crystal's permittivity, both along its normal, is 95.9 mV m/N, along c. The largest shear coefficient of any cut is 14.3 pC/N in size, with the field along (x, y, z) = (0.00, 0.52, 0.85), and the shear in a plane that contains the field. The hydrostatic coefficient, which is the polarisation that an equal pressure on all sides gives, is 1.3 pC/N in size. For a field along the polar axis, in whichever sense gives the larger result, the least of the three principal strain coefficients is −6.1 pC/N."]}, "run_times": {"this_property": ["r²SCAN DFPT Γ-point phonons, permittivity and Born charges with their ground state (14 atoms, 60 k-points, 420-point k-mesh for the density and further k-points of its own for the field's response): 2.7 min on 16 vCPUs (AMD EPYC).", "r²SCAN single point with Berry-phase polarisation (14 atoms, 144 k-points): 31 s on 4 vCPUs (AMD EPYC).", "r²SCAN single point with Berry-phase polarisation, 6 runs (14 atoms, 144 k-points): 13 to 16 s each on 16 vCPUs (AMD EPYC), summing to 86 s.", "Together these used 68 vCPU-minutes."]}}